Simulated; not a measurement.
{"formula": "Zr4InGeN2", "space_group": "P-6m2", "property": "orbital make-up of the electronic states", "method": {"name": "r²SCAN, with Löwdin's projections of the states", "program": "our DFT code", "known_error": "In our tests on 61 crystals, our DFT code and VASP agreed within 0.05 eV on a centre and 1 point on a share nine times in ten, but another choice of orbitals often changes a share by 10 to 60% of itself, and typically moves a centre by 0.1 eV, or by 0.3 for an early metal's d and 0.7 for a metal's p."}, "notes": ["Our DFT code projects the states on free atoms' orbitals, made orthogonal by Löwdin's method, and our own script averages over energy, so counts and shares are approximate.", "A shell's centre is the mean energy of the middle 80% of its filled states, over all its element's atoms, and its marks are the means around their 10% and 90% points. Its count includes its share of the bonds, so a formally empty shell has one too.", "What a shell has below the lowest energy that is counted, as in the 2s bands of N, O and F, is left out, so its count can be short.", "Energies are from the Fermi level, and states are counted down to −12 eV, or −17 for In 5s and Ge 4s. A shell may have gaps between its marks, so its centre is a mean and needn't be a level. Weight in a distant band can pull a mark far out, and the centre too.", "Densities of states are of both spins, and are converged to about 5%, except beside narrow peaks and in dips. Those at the Fermi level are averaged over about 0.1 eV, so beside a steep edge they take in its tail.", "The rest of the states lies in shells that aren't named, such as most elements' outer s, or in no orbital, as between the atoms. Most metals' empty p shells aren't projected on, so their neighbours' counts and shares take in part of that weight.", "These states are calculated without spin–orbit coupling, which would split In 5p."], "values": {"filled_shells": {"Zr 4d": {"electrons_per_atom": 2.8, "centre_eV": -3.01, "lower_mark_eV": -6.2, "upper_mark_eV": -0.6}, "In 5s": {"electrons_per_atom": 1.1, "centre_eV": -5.72, "lower_mark_eV": -8.3, "upper_mark_eV": -2.7}, "In 5p": {"electrons_per_atom": 2.2, "centre_eV": -2.79, "lower_mark_eV": -6.7, "upper_mark_eV": -1.2}, "Ge 4s": {"electrons_per_atom": 1.4, "centre_eV": -8.93, "lower_mark_eV": -10.6, "upper_mark_eV": -5.8}, "Ge 4p": {"electrons_per_atom": 2.8, "centre_eV": -3.07, "lower_mark_eV": -5.9, "upper_mark_eV": -1.1}, "N 2p": {"electrons_per_atom": 4.0, "centre_eV": -5.52, "lower_mark_eV": -6.4, "upper_mark_eV": -4.5}}, "states_at_the_fermi_level_per_eV_per_atom": 0.41, "mean_states_per_eV_per_atom_in_ranges_from_the_fermi_level": {"−1.5 to 0 eV": 0.35, "−0.3 to 0 eV": 0.32, "0 to 0.3 eV": 0.5, "0 to 1.5 eV": 0.54}, "shares_at_the_fermi_level_percent": {"Zr 4d": 75, "Ge 4p": 9, "In 5p": 6, "N 2p": 4, "In 5s": 1, "Ge 4s": 1, "the rest": 4}, "states_at_the_fermi_level_per_eV_per_atom_of_its_element": {"Zr 4d": 0.61, "In 5s": 0.021, "In 5p": 0.19, "Ge 4s": 0.018, "Ge 4p": 0.29, "N 2p": 0.066}}, "structure": {"cell": {"a": 3.292, "c": 14.212}, "sites": [["Zr", "2g", 0, 0, 0.3503], ["Zr", "2h", "1/3", "2/3", 0.1745], ["In", "1a", 0, 0, 0], ["Ge", "1d", "1/3", "2/3", 0.5], ["N", "2i", "2/3", "1/3", 0.2612]], "relaxed_in": "r²SCAN", "starting_structure": "a calculated one from the Open Quantum Materials Database"}, "ground_state": {"method": "r²SCAN", "program": "our DFT code", "energy_above_hull_meV_per_atom": 98, "magnetic_order": "none"}, "notes_on_the_results": {"notes": ["Within 1.5 eV of the Fermi level the density of states, per eV and atom and averaged over about 0.1 eV, is highest (0.78) at +1.40 eV. Within 1.5 eV of the Fermi level it is lowest (0.26) at −0.30 eV."]}, "run_times": {"this_property": ["Our DFT code, r²SCAN single point with density of states (8 atoms, 432 k-points, 2,645-point k-mesh for the density of states): 47 s on 4 vCPUs (AMD EPYC)."]}}